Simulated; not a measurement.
{"formula": "KNbSi2O7", "space_group": "P4bm", "property": "large polarons", "method": {"name": "r²SCAN, by Fröhlich's model and Feynman's solution of it, from the band masses, the Born charges and the vibrations at Γ", "program": "dft", "known_error": "In our tests on six simple semiconductors and halides, the electrons' coupling lay within 20% of the value that follows from measurements in five (listed by Devreese, arXiv:cond-mat/0004497) and was half of it in CuCl (whose measured phonon we took from memory), and holes, edges of d or f bands and compounds of Pb, Bi or Po weren't tested."}, "notes": ["Masses are in electron masses, at the polar phonons' energy from each band edge, and α is the Fröhlich coupling. The model leaves out short-range forces, which can trap a carrier whatever its α.", "Here k is in the reciprocal vectors of the cell that is given.", "The remaining notes are on the crystal's structure and ground state.", "In a wide-gap oxide of Ti, V, Nb, Ta, Mo or W, the gap in r²SCAN is typically 0 to 15% below the measured edge of absorption, by our tests."], "structure": {"cell": {"a": 8.78, "c": 8.119}, "sites": [["K", "4c", 0.1787, 0.6787, 0], ["Nb", "2a", 0, 0, 0.2254], ["Nb", "2a", 0, 0, 0.7291], ["Si", "4c", 0.3765, 0.8765, 0.3087], ["Si", "4c", 0.3763, 0.8763, 0.7025], ["O", "2a", 0, 0, 0.0058], ["O", "2a", 0, 0, 0.5096], ["O", "2b", 0.5, 0, 0.2362], ["O", "2b", 0.5, 0, 0.7749], ["O", "4c", 0.3814, 0.8814, 0.5056], ["O", "8d", 0.0767, 0.212, 0.2392], ["O", "8d", 0.0762, 0.2114, 0.7715]], "relaxed_in": "r²SCAN", "starting_structure": "a measured one from the Crystallography Open Database"}, "values": {"electron_frohlich_coupling": 4.43, "electron_polaron_binding_meV": 337, "electron_polaron_mass_m_e": null, "hole_frohlich_coupling": null, "hole_polaron_binding_meV": null, "hole_polaron_mass_m_e": null, "mean_longitudinal_polar_phonon_meV": 71}, "ground_state": {"method": "r²SCAN", "program": "dft", "energy_above_hull_meV_per_atom": 0, "magnetic_order": "none"}, "notes_on_the_results": {"notes": ["ε∞ is 3.01 and ε₀ is 9.27, and 1/ε∞ − 1/ε₀, as a mean over directions, is 0.223. The longitudinal polar modes that screen most lie between 18 and 140 meV. One mean stands for them only roughly.", "Electrons, at Z: the conductivity mass is 1.7, and α uses ⟨√m⟩² = 1.9. Summed over the polar modes, α is 4.43, and with a mean phonon of 71 meV the length √(ħ/2mω) is 5.3 Å. The polaron is bound by 337 meV, and its mass is 7.9. With the band's anisotropy, the coupling adds to the polaron's mass, to first order, as α = 5.80 would in a round band. By direction and band, the masses run from about 1.0 to 16 or more, so one mass stands for them only roughly. The polaron's mass counts as no value, since at so strong a coupling it rises steeply with any error in α, and the carrier may trap itself. Many carriers would lie further from the edge than the band was followed, so the conductivity mass and the polaron's mass are rough.", "Holes, at a point near k = (0.2, 0.2, 0): the conductivity mass is 3.1, and α uses ⟨√m⟩² = 4.3. Summed over the polar modes, α is 7.05, and with a mean phonon of 70 meV the length √(ħ/2mω) is 3.6 Å. The polaron is bound by 575 meV, and its mass is 120. With the band's anisotropy, the coupling adds to the polaron's mass, to first order, as α = 10.20 would in a round band. By direction and band, the masses run from about 1.5 to 49 or more, so one mass stands for them only roughly. The polaron's binding and mass are unsure, since so strongly coupled a carrier may well trap itself and hop, which a large polaron's model doesn't describe. None of these numbers for the holes counts as a value, since in some directions their band turns back short of the energy at which its mass is fitted, so that the fitted masses jump from one direction to the next.", "Each band within 0.12 eV of an edge is calculated out to 0.4 Å⁻¹ from it, and interpolated smoothly between the calculated directions. The conductivity mass is from the carriers' mean squared speed in those bands, by Boltzmann's weights. Their kT is set to two fifths of the phonons' energy, so that a parabolic band's current would be carried at that energy.", "For the coupling and the range of masses, a band is taken as a parabola in each direction, which understates α and the polaron's mass where it flattens further out. Where it doesn't reach the phonons' energy, the parabola is fitted where it comes nearest to that, and is rough. In the coupling, a split-off band counts by its Boltzmann factor at 300 K, or is left out if it's over 0.04 eV away and flat in some direction. A polaron's mass is the conductivity mass times the factor that Feynman's whole solution gives for the ellipsoid that best fits its band."]}, "run_times": {"this_property": ["r²SCAN DFPT Γ-point phonons, permittivity and Born charges with their ground state (44 atoms, 3×3×3 k-mesh, further k-points of its own for the field's response): 4.0 min on 16 vCPUs (Intel Xeon).", "r²SCAN single point with band energies, 3 runs (44 atoms, 3×3×3 k-mesh): from 20 s (bands at 6 k-points) to 68 s (bands at 49 k-points) on 16 vCPUs (Intel Xeon), summing to 2.5 min.", "Together these used 1.7 vCPU-hours."]}}